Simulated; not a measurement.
{"title": "Infrared bands before and after a step. H* + H* → H₂(g), at the two atoms of one dimer (Si–H and Si–H) on Si₀.₇₅Ge₀.₂₅(001)-2×1", "sort": "recombinative desorption", "process": "epitaxy on Si₀.₇₅Ge₀.₂₅ from the vapour, or its doping, pretreatment or contamination", "equation": "H* + H* → H₂(g)", "surface": "Si₀.₇₅Ge₀.₂₅(001)-2×1: rows of dimers, eight to a cell. It is clean but for the reacting site. The site is the two atoms of one dimer (Si and Si), which each bear H. In the equation, * marks a group on the surface.", "series": [{"series": "recombinative desorption, as the crystal changes (reaction: H* + H* → H₂(g); face: (001)-2×1; cover of the other sites: none; site: the two atoms of one dimer)", "what_changes": "the crystal", "here": "Si₀.₇₅Ge₀.₂₅, at the two atoms of one dimer (Si–H and Si–H)"}, {"series": "recombinative desorption, as the strain changes (reaction: H* + H* → H₂(g); crystal: Si₀.₇₅Ge₀.₂₅; face: (001)-2×1; cover of the other sites: none; at the two atoms of one dimer (Si–H and Si–H))", "what_changes": "the strain", "here": "none"}, {"series": "recombinative desorption, as the reaction changes (crystal: Si₀.₇₅Ge₀.₂₅; face: (001)-2×1; cover of the other sites: none; site: the two atoms of one dimer)", "what_changes": "the reaction", "here": "H* + H* → H₂(g), at the two atoms of one dimer (Si–H and Si–H)"}, {"series": "recombinative desorption, as the cover of the other sites changes (reaction: H* + H* → H₂(g); crystal: Si₀.₇₅Ge₀.₂₅; face: (001)-2×1; at the two atoms of one dimer (Si–H and Si–H))", "what_changes": "the cover of the other sites", "here": "none"}, {"series": "recombinative desorption, as the site changes (reaction: H* + H* → H₂(g); crystal: Si₀.₇₅Ge₀.₂₅; face: (001)-2×1; cover of the other sites: none)", "what_changes": "the site", "here": "at the two atoms of one dimer (Si–H and Si–H)"}], "method": {"structures": "The slab has 7 atomic layers, and was built at the weighted mean of the r²SCAN+rVV10 lattice constants of Si and Ge. Its atoms are in one fixed random arrangement, apart from the site's, and other arrangements would give other values. Its lowest two layers are held, as is the underside's ending of H. The top's reconstruction and cover were chosen, and weren't tested against others. A learned potential (or in a few steps a rule) proposed the step's product, and r²SCAN+rVV10 in our DFT code relaxed it and the surface before the step. Lower forms may exist. The periodic cell is 15.53 by 15.53 Å at 90°, with about 10 Å of vacuum along z. For this record each method relaxed all but the 64 held atoms again, in that same cell, by our quasi-Newton optimiser on VASP's forces, to 0.015 eV/Å unless a doubt says otherwise.", "dft": "Plane-wave PAW DFT in VASP 6.6.1, with a cutoff of 520 eV, the single k-point (0.25, 0.25), Gaussian smearing of 0.02 eV, a dipole correction, and no spin unless a note says so. The slab's Ge has no semicore shells, but for some or all of the atoms that move. A value is r²SCAN+rVV10's unless it names another method.", "vibrations": "Each method's force constants are from central differences of its forces, at ±0.03 Å, or ±0.015 Å for an H on C, N, O, F or another H. Only the atoms whose positions are listed move: the added and the reacting groups, some other groups whose bond to H the step stretches, shortens or turns, and some of the atoms that hold them. The others are held in place, and atoms that a translation of the slab relates share their constants.", "bands": "A band gathers nearby modes with one assignment, and gives their summed intensity and their mean wavenumber, weighted by the intensities of r²SCAN+rVV10's modes. Another method's modes, and those with every moving H replaced by D, are matched by overlap, and left out where that is poor. Modes under 300 cm⁻¹ aren't given, nor the slab's own, nor most that are dark because like groups move out of phase. A band's coupling is the kinetic energy that the held neighbours would have as free masses, as a share of its own. It's stated from 4%, where the band is less sure, and the band is left out from 8%, or from 30% for a ligand's own motion. Some that are given still lie among the slab's own phonons, and would mix with them.", "assignments": "Our code makes the assignments, by each bond's share of the potential energy and the bends' kinetic energies. Shares are rough for bends, and for bonds in a ring or a bridge, so a name with a share under half is unsure too. “On” lists a group's bonded neighbours, and a dash says nothing of a bond's order. A force constant is the Cartesian one between the bond's two atoms, along the bond, and not a valence one.", "intensities": "An intensity is the usual double-harmonic one, per mole of cells, for only the named directions of the field. The normal one is from the slope of the whole cell's dipole, so it includes the slab's screening, and is that for a field in the vacuum. That slope is found from the forces in fields of ±0.1 V/Å. The in-plane one sums both directions, from PBEsol's Born charges by perturbation theory, with no dipole correction. These are rough on so few k-points, and what their sum misses zero by is taken off the slab's own heavy atoms. ", "anharmonicity": "“With anharmonicity” is an estimate for stretches of H, which takes each bond as a Morse oscillator whose exponent is from DFT's forces at ±0.06 Å, with one exponent for all of a carbon's H. It's rough for hydrogen-bonded groups."}, "known_errors": ["Against 31 measured bands of groups on semiconductors, r²SCAN+rVV10's wavenumbers (with anharmonicity for stretches of H, and otherwise harmonic) are a median 0.6% off, or 12 cm⁻¹, with 12 too high. 30 are within 6%, and the worst is 7% off. Of 23 differences of 20 cm⁻¹ or more between like bands, 23 have the right sign, and their median error is 30%. That passed our marks, which were a median of 2.5%, nine in ten within 6%, four signs in five, and differences to 50%.", "Intensities weren't checked on surfaces. In 21 measured bands of 8 small gases, r²SCAN+rVV10's are a median 18% off, and lie between 0.7 and 1.6 times the measured ones, which are themselves unsure by 10 to 20%.", "On 10 structures, letting one more shell of atoms move moved the bands above 1200 cm⁻¹ by a median of under 0.1% (at most 0.9%), and moved or split the lower ones by a median 0.7% (at most 7.4%). The former's intensities of over 10 km/mol changed by a median of under 1% (at most 87%).", "On 10 structures, a cutoff of 800 eV with finer grids (or on a metal a finer k-mesh and semicore shells) moved the bands above 1200 cm⁻¹ by a median 0.4% (at most 0.9%), and moved or split the lower ones by a median 0.2% (at most 2.1%). The former's intensities of over 10 km/mol changed by a median 3% (at most 25%).", "Wavenumbers are unscaled, and are for this one structure at rest, with its periodic images moving in phase. Overtones, Fermi resonances, line widths, temperature, other conformers and sites, and coupling to groups that are held are all left out."], "before_the_step": {"moving_atoms": "Si₂H₂", "modes_given": "6 of 12", "bands": [{"assignment": "Si–H stretch of SiH on three Si", "at": "Si12", "modes": 1, "harmonic_per_cm": {"r²SCAN+rVV10": 2169, "rev-vdW-DF2": 2091, "PBEsol": 2103}, "with_anharmonicity_per_cm": 2090, "harmonic_with_D_per_cm": 1561, "normal_intensity_km_per_mol": {"r²SCAN+rVV10": 23, "rev-vdW-DF2": 21, "PBEsol": 16}, "in_plane_intensity_km_per_mol": {"PBEsol": 15}, "bond_Å": {"r²SCAN+rVV10": 1.491, "rev-vdW-DF2": 1.503, "PBEsol": 1.505}, "force_constant_eV_per_Å2": 16.3}, {"assignment": "Si–H stretch of SiH on Ge and two Si", "at": "Si11", "modes": 1, "harmonic_per_cm": {"r²SCAN+rVV10": 2160, "rev-vdW-DF2": 2079, "PBEsol": 2090}, "with_anharmonicity_per_cm": 2079, "harmonic_with_D_per_cm": 1553, "normal_intensity_km_per_mol": {"r²SCAN+rVV10": 4.9, "rev-vdW-DF2": 7.5, "PBEsol": 6.6}, "in_plane_intensity_km_per_mol": {"PBEsol": 16}, "bond_Å": {"r²SCAN+rVV10": 1.492, "rev-vdW-DF2": 1.506, "PBEsol": 1.507}, "force_constant_eV_per_Å2": 16.2}, {"assignment": "bend of SiH on three Si", "at": "Si12", "share_percent": 73, "mixed_with": "bend of SiH on Ge and two Si (26%)", "modes": 2, "harmonic_per_cm": {"r²SCAN+rVV10": 627, "rev-vdW-DF2": 600, "PBEsol": 590}, "range_per_cm": [624, 629], "harmonic_with_D_per_cm": 461, "normal_intensity_km_per_mol": {"r²SCAN+rVV10": 0.0, "rev-vdW-DF2": 0.0, "PBEsol": 0.0}, "in_plane_intensity_km_per_mol": {"PBEsol": 1100}}, {"assignment": "bend of SiH on Ge and two Si", "at": "Si11", "share_percent": 70, "mixed_with": "bend of SiH on three Si (27%)", "modes": 2, "harmonic_per_cm": {"r²SCAN+rVV10": 613, "rev-vdW-DF2": 584, "PBEsol": 575}, "range_per_cm": [590, 614], "harmonic_with_D_per_cm": 457, "normal_intensity_km_per_mol": {"r²SCAN+rVV10": 0.3, "rev-vdW-DF2": 0.3, "PBEsol": 0.2}, "in_plane_intensity_km_per_mol": {"PBEsol": 280}}], "agreement": "rev-vdW-DF2's wavenumbers lie a mean 4.1% below r²SCAN+rVV10's. PBEsol's wavenumbers lie a mean 4.6% below r²SCAN+rVV10's.", "positions_Å": "Si11 8.49 7.82 13.85; Si12 10.89 7.77 13.84; H145 8.01 7.84 15.27; H146 11.48 7.78 15.20"}, "difference_spectrum": {"about": "r²SCAN+rVV10's harmonic spectrum of the moving groups alone, after the step less before, for a field along the normal, with Gaussian lines 20 cm⁻¹ wide at half height. These are its largest peaks above 950 cm⁻¹ that come from the bands given, each as the km/mol of one line of the same height. A band that only shifts makes a loss beside a gain, though one of the two can be too low or too weak to be listed. Gases aren't included. Nor are any groups that were held, whose intensities can change by as much or more, as an adsorbate screens or turns them.", "peaks": [{"per_cm": 2168, "loss": 25, "mostly": "Si–H stretch of SiH on three Si"}]}, "notes": ["No bands were calculated after the step, where the reacting site has only bare atoms."], "run_times": ["r²SCAN+rVV10 relaxation in VASP, after a rough warm-up in PBEsol (146 atoms): 1,043 s on 32 vCPUs (AMD EPYC).", "r²SCAN+rVV10 force constants and dipole derivatives by finite differences in VASP, after a rough warm-up in PBEsol (146 atoms): 9,435 s on 32 vCPUs (AMD EPYC).", "r²SCAN+rVV10 forces in two fields along the normal in VASP, after a rough warm-up in PBEsol (146 atoms): 1,038 s on 32 vCPUs (AMD EPYC).", "rev-vdW-DF2 relaxation in VASP, after a rough warm-up in PBEsol (146 atoms): 1,573 s on 16 vCPUs (AMD EPYC).", "rev-vdW-DF2 force constants and dipole derivatives by finite differences in VASP, after a rough warm-up in PBEsol (146 atoms): 6,616 s on 16 vCPUs (AMD EPYC).", "rev-vdW-DF2 forces in two fields along the normal in VASP, after a rough warm-up in PBEsol (146 atoms): 1,102 s on 16 vCPUs (AMD EPYC).", "PBEsol relaxation in VASP, after a rough warm-up in PBEsol (146 atoms): 876 s on 16 vCPUs (AMD EPYC).", "PBEsol force constants and dipole derivatives by finite differences in VASP, after a rough warm-up in PBEsol (146 atoms): 3,884 s on 16 vCPUs (AMD EPYC).", "PBEsol Born charges by perturbation theory in VASP, after a rough warm-up in PBEsol (146 atoms): 2,391 s on 16 vCPUs (AMD EPYC).", "PBEsol forces in two fields along the normal in VASP, after a rough warm-up in PBEsol (146 atoms): 589 s on 16 vCPUs (Intel Xeon)."]}